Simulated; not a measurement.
{"formula": "RbK2VBr6", "space_group": "R3", "property": "relaxed structure and formation energy", "method": {"name": "r²SCAN+U+rVV10 (U = 1 eV on V)", "program": "dft", "known_error": "On oxides and halides with a U in our tests, it missed measured formation enthalpies by 0.03 eV per atom and volumes by 2% on average. Its competing phases and elements may have used any of our builds. Put on one zero, their energies agreed within 0.13 meV per atom in nine of ten, but about one magnetic run in fifty ended in another state."}, "notes": ["A learned potential took the relaxation's first steps, and DFT finished it. No distortion of lower symmetry was looked for, except any that an order of spins or orbitals brings, so the crystal may be unstable against one.", "The hull is built from a list of measured and predicted phases of these elements, in the same method. Most of those were relaxed by a learned potential and then loosely by DFT, which in a few left the potential's cell as it was.", "The energies of the metals with a U, and of O₂, F₂ and Cl₂, each have a shift that is fitted to measured formation enthalpies.", "A label such as K1 counts that element's sites, in the structure's order.", "The formation energy is relative to bcc Rb, bcc K, V's fitted energy and solid Br₂.", "Our list of phases has no other structure of this formula, so none was compared.", "In our tests on five chlorides and bromides, the gap in r²SCAN with a U was up to 1.5 eV too narrow.", "r²SCAN+U+rVV10 can choose the wrong magnetic order, or give one to a crystal that really has none."], "caution": "Some of these results are doubtful; see the notes after them.", "values": {"formation_energy_eV_per_atom": -1.574, "energy_above_hull_meV_per_atom": 60, "band_gap_eV": 1.58, "gap_is_direct": false, "least_direct_gap_eV": 1.65, "density_g_per_cm3": 3.31, "volume_Å3_per_atom": 34.86, "magnetic_order": "ferromagnetic", "kind_of_order_is_decided_in_this_method": false, "net_moment_μB_per_formula_unit": 2.0, "dimensions_of_bonding": 3, "is_polar": true, "nearest_neighbours_Å": {"V–Br": 2.56, "K–Br": 3.22, "Rb–Br": 3.24}, "neighbours": {"Rb": "6 Br (3 at 3.24 and 3 at 3.33 Å) [RbBr₆ octahedron, angles 84 to 99°]", "K1": "6 Br (3 at 3.22 and 3 at 3.56 Å)", "K2": "6 Br (3 at 3.27 and 3 at 3.37 Å)", "V": "6 Br at 2.56 Å [VBr₆ octahedron]", "Br1": "1 V at 2.56 Å, 2 K at 3.22 and 3.37 Å and 1 Rb at 3.24 Å", "Br2": "1 V at 2.56 Å, 2 K at 3.27 and 3.56 Å and 1 Rb at 3.33 Å"}, "lowest_mixture_of_other_formulas": [{"formula": "Rb3V2Br9", "space_group": "P6_3/mmc", "share_of_atoms": 0.467, "formation_energy_eV_per_atom": -1.499, "structure_is_from": "the Materials Project"}, {"formula": "K3VBr6", "space_group": "R-3c", "share_of_atoms": 0.333, "formation_energy_eV_per_atom": -1.616, "structure_is_by_analogy": true}, {"formula": "KBr", "space_group": "Fm-3m", "share_of_atoms": 0.2, "formation_energy_eV_per_atom": -1.979, "structure_is_from": "the Materials Project"}], "energy_above_that_mixture_meV_per_atom": 60}, "structure": {"cell": {"a": 7.964, "c": 19.042}, "sites": [["Rb", "3a", 0, 0, 0], ["K", "3a", 0, 0, 0.2175], ["K", "3a", 0, 0, 0.7252], ["V", "3a", 0, 0, 0.5063], ["Br", "9b", 0.0291, 0.7556, 0.5854], ["Br", "9b", 0.0879, 0.3807, 0.0987]], "relaxed_in": "r²SCAN+U+rVV10 (U = 1 eV on V)", "before_relaxation": {"source": "a calculated one from the Alexandria database", "space_group": "R3", "cell": {"a": 7.988, "c": 20.373}, "sites": [["Rb", "3a", 0, 0, 0], ["K", "3a", 0, 0, 0.2077], ["K", "3a", 0, 0, 0.7177], ["V", "3a", 0, 0, 0.5084], ["Br", "9b", 0.0268, 0.7552, 0.5833], ["Br", "9b", 0.0879, 0.3827, 0.1039]]}}, "notes_on_the_results": {"notes": ["The magnetic order is undecided, since the lowest states are too close to rank with confidence. The spins lie 7.8 Å or more apart and hardly couple, so they would be paramagnetic at all but the lowest temperatures.", "The gap depends on the order: in r²SCAN+U+rVV10 and on the same k-points, another state, with opposed spins and no net moment, has a gap that is 0.05 eV wider.", "Occupations of the d shells' natural orbitals, out of 1 for each spin, with U = 1 eV on V: V, majority 0.99 × 2, 0.31 × 2, 0.13 and minority 0.23 × 2, 0.08, 0.06 × 2.", "The electrons with a U may settle in several states, and this is the lowest that a search found in this cell.", "The band gap is indirect, from a point near k = (0.45, −0.1, 1.22) to Γ. Both edges of the gap belong to the majority spin. The least direct gap within one spin lies at the zone-boundary point k = (0, 0, 1.5). Here k is in the reciprocal axes of the conventional cell."]}, "run_times": {"relaxation_and_ground_state": ["The learned potential PET-OMat, first guess at the structure, which DFT may not use (10 atoms): 14 s on 4 vCPUs (AMD EPYC).", "r²SCAN+U+rVV10 single point, 7 runs (10 atoms): from 7 s (3×3×3 k-mesh, light settings) to 18 s (3×3×3 k-mesh, spin-polarised) on 4 vCPUs (Intel Xeon), summing to 94 s.", "r²SCAN+U+rVV10 single point, 6 runs (spin-polarised): from 10 s (20 atoms, 16 k-points, light settings) to 83 s (20 atoms, 64 k-points) on 16 vCPUs (Intel Xeon), summing to 2.4 min.", "r²SCAN+U+rVV10 search for the lowest filling of the orbitals, 2 runs (10 atoms, 2×2×2 k-mesh, spin-polarised, light settings): 24 to 94 s each on 4 vCPUs (Intel Xeon).", "r²SCAN+U+rVV10 relaxation (10 atoms, 3×3×3 k-mesh, spin-polarised, 8 steps): 16 s on 16 vCPUs (Intel Xeon).", "r²SCAN+U+rVV10 single point with band energies, 3 runs (10 atoms, 128 k-points, spin-polarised): from 16 s (bands at 21 k-points) to 20 s (bands at 47 k-points) on 16 vCPUs (Intel Xeon), summing to 52 s.", "Together these used 72 vCPU-minutes."]}}